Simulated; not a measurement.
{"formula": "RbK2CmV2O8", "space_group": "P-3m1", "property": "relaxed structure and formation energy", "method": {"name": "r²SCAN", "program": "dft", "known_error": "On compounds of Pa to Cm in our tests, with or without rVV10, it missed over 50 measured formation enthalpies by 0.07 to 0.08 eV per atom and 147 volumes by 2.2% on average."}, "notes": ["DFT took every step of the relaxation. No distortion of lower symmetry was looked for, except any that an order of spins or orbitals brings, so the crystal may be unstable against one.", "The values with spin–orbit coupling rest on a further run, with no atom moved and the spins started along c. All the others leave it out. With Pa to Cm we haven't tested the coupling's effect on the formation energy against measurement, and it can differ much between functionals and between programs.", "The hull is built from a list of measured and predicted phases of these elements, in the same method. Most of those were relaxed by a learned potential and then loosely by DFT, which in a few left the potential's cell as it was.", "In our tests the cohesive energies of 22 transition metals missed by 0.4 eV per atom on average, and a compound carries its elements' errors in proportion.", "In our tests the cohesive energies of Th to Cm missed by up to 1 eV per atom.", "The density takes Cm's mass number as 247.", "A label such as O1 counts that element's sites, in the structure's order.", "Our list of phases has no other structure of this formula, so none was compared.", "Nearly all the compounds of Cm from which the hull is built are copies of like elements' compounds, so a missing competing phase is likelier than usual.", "Curium has no stable isotope, so this crystal is radioactive.", "Its gap is called direct or indirect in the zone of the magnetic cell, which is twice as large as the crystal's primitive cell and folds its bands.", "The gap in r²SCAN is typically 20 to 30% too narrow, by our tests.", "With spin–orbit coupling a gap in r²SCAN is usually too narrow, so it needn't be nearer the real one than the gap without.", "r²SCAN can choose the wrong magnetic order, or give one to a crystal that really has none."], "values": {"formation_energy_eV_per_atom": -2.735, "energy_above_hull_meV_per_atom": 10, "cohesive_energy_eV_per_atom": 5.47, "band_gap_eV": 2.99, "gap_is_direct": false, "least_direct_gap_eV": 3.11, "density_g_per_cm3": 4.41, "volume_Å3_per_atom": 17.24, "magnetic_order": "antiferromagnetic", "kind_of_order_is_decided_in_this_method": true, "net_moment_μB_per_formula_unit": 0.0, "formation_energy_with_spin_orbit_eV_per_atom": -2.731, "band_gap_with_spin_orbit_eV": 2.46, "dimensions_of_bonding": 3, "is_polar": false, "nearest_neighbours_Å": {"V–O": 1.65, "Cm–O": 2.32, "K–O": 2.58, "Rb–O": 3.08}, "neighbours": {"Rb": "12 O (6 at 3.08 and 6 at 3.48 Å)", "K": "10 O (1 at 2.58, 6 at 3.01 and 3 at 3.28 Å)", "Cm": "6 O at 2.32 Å [CmO₆ octahedron]", "V": "4 O (1 at 1.65 and 3 at 1.74 Å) [VO₄ tetrahedron]", "O1": "1 V at 1.65 Å, 1 K at 2.58 Å and 3 Rb at 3.48 Å", "O2": "1 V at 1.74 Å, 1 Cm at 2.32 Å, 3 K (2 at 3.01 and 1 at 3.28 Å) and 1 Rb at 3.08 Å"}, "shortest_distances_of_other_pairs_Å": {"K–V": 3.46, "K–Cm": 3.77, "Rb–Cm": 3.84, "Rb–V": 3.93}, "lowest_mixture_of_other_formulas": [{"formula": "K3CmV2O8", "space_group": "P2_1/m", "share_of_atoms": 0.667, "formation_energy_eV_per_atom": -2.754, "structure_is_by_analogy": true}, {"formula": "Rb3CmV2O8", "space_group": "P-3m1", "share_of_atoms": 0.333, "formation_energy_eV_per_atom": -2.728, "structure_is_by_analogy": true}], "energy_above_that_mixture_meV_per_atom": 10}, "structure": {"cell": {"a": 6.021, "c": 7.688}, "sites": [["Rb", "1a", 0, 0, 0], ["K", "2d", "1/3", "2/3", 0.3105], ["Cm", "1b", 0, 0, 0.5], ["V", "2d", "1/3", "2/3", 0.7608], ["O", "2d", "1/3", "2/3", 0.9753], ["O", "6i", 0.1777, 0.8223, 0.6808]], "relaxed_in": "r²SCAN", "before_relaxation": {"source": "a guess, made by putting other elements into another crystal's structure, with its cell estimated from like compounds, by learned potentials and a fit to DFT's volumes", "space_group": "P-3m1", "cell": {"a": 6.064, "c": 7.859}, "sites": [["Rb", "1a", 0, 0, 0], ["K", "2d", "1/3", "2/3", 0.2964], ["Cm", "1b", 0, 0, 0.5], ["V", "2d", "1/3", "2/3", 0.7513], ["O", "2d", "1/3", "2/3", 0.9623], ["O", "6i", 0.1776, 0.8224, 0.6748]]}}, "notes_on_the_results": {"notes": ["Through its 6 O, Cm shares corners with 6 V. Through its 4 O, V shares corners with 3 Cm. That count leaves out Rb and K.", "The formation energy is relative to bcc Rb, bcc K, antiferromagnetic distorted double hcp Cm, bcc V and O₂ molecules.", "The relaxed crystal is itself among the listed phases, one built by analogy with a form of RbK₂NdV₂O₈."]}, "run_times": {"relaxation_and_ground_state": ["r²SCAN single point, 5 runs (spin-polarised): from 9 s (14 atoms, 36 k-points, light settings) to 29 s (28 atoms, 24 k-points, light settings) on 4 vCPUs, summing to 94 s.", "r²SCAN single point, 3 runs (28 atoms, spin-polarised): from 12 s (18 k-points, light settings) to 77 s (72 k-points) on 16 vCPUs, summing to 1.8 min.", "r²SCAN relaxation (14 atoms, 36 k-points, spin-polarised, 7 steps): 73 s on 4 vCPUs (Intel Xeon).", "r²SCAN single point with band energies, 3 runs (28 atoms, spin-polarised): from 32 s (16 k-points, bands at 10 k-points) to 70 s (72 k-points, bands at 75 k-points) on 16 vCPUs (Intel Xeon), summing to 2.4 min.", "r²SCAN+SOC single point with band energies, 2 runs (28 atoms, 16 k-points): 4.5 min (bands at 10 k-points) and 18 min (with a search for the band edges over many further k-points) on 16 vCPUs.", "Together these used 7.3 vCPU-hours."]}}